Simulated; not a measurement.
{"formula": "SrCuO2", "space_group": "Cmcm", "property": "lattice thermal conductivity", "of": {"temperature_K": 600}, "method": {"name": "the phonons' Boltzmann equation with three-phonon, four-phonon and isotope scattering but none by spins, and wave-like tunnelling between branches, on forces from r²SCAN", "program": "The DFT code, phono3py 4.13 and FourPhonon 1.3, with our own scripts for the force constants"}, "notes": ["The crystal is taken as perfectly ordered, and any mixing of its elements on one kind of site, as in a solid solution, would usually lower the conductivity, and greatly if their masses differ widely.", "The conductivity is a mean over directions, for the perfect lattice as it is at 0 K, whether or not that survives to this temperature.", "The force constants were fitted to the forces in 68 randomly displaced supercells, with Born charges found by perturbation theory with PBEsol+U, on the crystal as relaxed in that.", "The strongest bonds set the cubic forces' share, which says little of a loosely held atom.", "The carriers' medians are weighted by the heat that each mode carries, and that of the free path needn't be the product of the other two. These medians follow whichever modes still carry the heat, so more scattering can raise them.", "The carriers' speed along a direction is only its part that way, and the figures that name no direction are of the mean.", "Branches are counted from the lowest at each wavevector.", "The phonons' mesh has 1,350 wavevectors, and a listed mode's share of the heat is that of all its equivalent wavevectors together. The modes nearest Γ also stand for the longer waves that the mesh misses, so their shares, and those of the lowest frequencies, depend on the mesh.", "Tunnelling between branches is in the conductivity, and is left out of the shares of the heat and of the medians. Tunnelling isn't calculated again for any figure in grains, with one isotope or without four-phonon scattering.", "The grains' walls are taken to scatter every phonon.", "The heat capacity and the diffusivity too are the vibrations' alone.", "Wavevectors q are in the reciprocal axes of the conventional cell.", "The remaining notes are on the crystal's structure and ground state.", "r²SCAN can choose the wrong magnetic order, or give one to a crystal that really has none."], "caution": "Some of these results are doubtful; see the notes after them.", "structure": {"cell": {"a": 3.591, "b": 16.222, "c": 3.913}, "sites": [["Sr", "4c", 0, 0.168, 0.25], ["Cu", "4c", 0, 0.4384, 0.25], ["O", "4c", 0, 0.321, 0.25], ["O", "4c", 0, 0.5553, 0.25]], "relaxed_in": "r²SCAN", "starting_structure": "a calculated one from the Materials Project"}, "values": {"conductivity_W_per_m_K": 3.7, "conductivity_by_axis_W_per_m_K": {"a": 2.4, "b": 3.3, "c": 5.5}, "isotopically_pure_conductivity_W_per_m_K": 3.7, "conductivity_in_100_nm_grains_W_per_m_K": 2.9, "lattice_thermal_diffusivity_mm2_per_s": 1.3, "isochoric_heat_capacity_MJ_per_m3_K": 2.77, "heat_carriers": {"median_free_path_nm": 13, "median_speed_km_per_s": 3.2, "median_lifetime_ps": 4.0, "percent_of_heat_capacity_that_carries_half_the_heat": 0.89}, "heat_carriers_along_the_best_direction": {"median_speed_km_per_s": 2.7, "median_lifetime_ps": 3.4, "percent_of_heat_capacity_that_carries_half_the_heat": 0.85}, "heat_carriers_along_the_worst_direction": {"median_speed_km_per_s": 2.0, "median_lifetime_ps": 3.9, "percent_of_heat_capacity_that_carries_half_the_heat": 0.65}, "frequency_below_which_heat_is_carried_cm-1": {"50%": 66, "90%": 226}, "percent_of_heat_by_frequency_cm-1": {"0 to 50": 35, "50 to 100": 34, "100 to 150": 15, "150 to 200": 5, "200 to 250": 3, "250 to 300": 3, "300 to 350": 1, "350 to 400": 0, "over 400": 5}, "percent_of_heat_by_branch": {"1": 22, "2": 30, "3": 20, "4": 6, "5": 5, "6": 1, "7 to 24": 16}, "modes_that_carry_the_most_heat": [{"branch": 2, "at": "q = (0, 0, 1/15)", "equivalent_wavevectors": 2, "frequency_cm-1": 21, "speed_km_per_s": 3.8, "lifetime_ps": 140, "percent_of_heat": 5.1}, {"branch": 2, "at": "q = (0, 1/3, 0)", "equivalent_wavevectors": 2, "frequency_cm-1": 26, "speed_km_per_s": 3.8, "lifetime_ps": 82, "percent_of_heat": 4.0}, {"branch": 1, "at": "q = (1/15, 0, 1/15)", "equivalent_wavevectors": 4, "frequency_cm-1": 24, "speed_km_per_s": 3.4, "lifetime_ps": 54, "percent_of_heat": 3.1}, {"branch": 3, "at": "q = (0, 1/3, 1/15)", "equivalent_wavevectors": 4, "frequency_cm-1": 61, "speed_km_per_s": 6.6, "lifetime_ps": 12, "percent_of_heat": 2.7}, {"branch": 3, "at": "q = (1/15, 1/3, 1/15)", "equivalent_wavevectors": 8, "frequency_cm-1": 63, "speed_km_per_s": 6.1, "lifetime_ps": 7.5, "percent_of_heat": 2.6}, {"branch": 3, "at": "q = (1/15, 1/3, 0)", "equivalent_wavevectors": 4, "frequency_cm-1": 50, "speed_km_per_s": 5.9, "lifetime_ps": 9.3, "percent_of_heat": 1.8}, {"branch": 3, "at": "q = (1/15, 0, 0)", "equivalent_wavevectors": 2, "frequency_cm-1": 29, "speed_km_per_s": 4.6, "lifetime_ps": 28, "percent_of_heat": 1.7}, {"branch": 3, "at": "q = (0, 1/3, 0)", "equivalent_wavevectors": 2, "frequency_cm-1": 47, "speed_km_per_s": 6.7, "lifetime_ps": 9.4, "percent_of_heat": 1.4}], "heat_capacity_weighted_anharmonic_linewidth_percent_of_frequency": 5.2, "cubic_forces_at_classical_thermal_displacements_percent_of_harmonic": 25, "four_phonon_percent_of_heat_carrying_phonons_scattering": 10, "tunnelling_percent_of_conductivity": 10}, "ground_state": {"method": "r²SCAN", "program": "dft", "energy_above_hull_meV_per_atom": 0, "magnetic_order": "antiferromagnetic"}, "notes_on_the_results": {"notes": ["The forces are those of its antiferromagnetic order at 0 K. Its spins then have less symmetry than the crystal, so the fit averages the force constants over their domains, and misses the harmonic forces by 2.4%. Heat that the spins carry is left out, and so is their scattering of phonons. In our test at 300 K, MnF₂, MnO and MnTe, and NiO and Fe₂O₃ with a U, came out at 0.7 to 1.4 times their measured conductivities, but Cr₂O₃ at 3.4 times.", "The conductivity would be 11% higher without four-phonon scattering, and 1% lower in the relaxation-time approximation.", "Our own correction for the longest sound waves, which phono3py's mesh samples poorly, gives 11% of the conductivity.", "At 600 K its phonons are strongly damped. Heat then also shifts their frequencies, which is left out, and can change the value by a third or more.", "A separate calculation of its harmonic spectrum, by frozen waves, found no imaginary mode at its own wavevectors.", "The remaining notes are on the crystal's structure and ground state.", "Without a U, the gap in r²SCAN of a compound with moments on an open d shell can be several times too narrow."], "on_the_method": {"known_error": "In our test of r²SCAN near 300 K on 7 crystals with such strongly damped phonons, it was typically a factor of 1.4 from the measured value, and mostly too low. None of those was a metal or a magnet, or held hydrogen."}}, "run_times": {"this_property": ["Drawing of randomly displaced supercells: 1 s on 4 vCPUs (Intel Xeon).", "r²SCAN single point, 72 runs (spin-polarised): from 42 s (48 atoms, 9 k-points) to 10 min (80 atoms, 18 k-points) on 16 vCPUs, summing to 2.3 h.", "PBEsol+U single point, 4 runs (16 atoms, spin-polarised): from 7 s (24 k-points, light settings) to 39 s (60 k-points) on 4 vCPUs (AMD EPYC), summing to 81 s.", "PBEsol+U single point (16 atoms, 196 k-points, spin-polarised): 32 s on 16 vCPUs (AMD EPYC).", "PBEsol+U search for the lowest filling of the orbitals, 2 runs (16 atoms, 12 k-points, spin-polarised, light settings): 8 to 9 s each on 4 vCPUs (AMD EPYC).", "PBEsol+U relaxation (16 atoms, 60 k-points, spin-polarised, 8 steps): 66 s on 16 vCPUs (AMD EPYC).", "PBEsol+U single point with band energies, 3 runs (16 atoms, 196 k-points, spin-polarised): from 25 s (bands at 86 k-points) to 38 s (bands at 191 k-points) on 16 vCPUs (AMD EPYC), summing to 92 s.", "PBEsol+U DFPT permittivity and Born charges with their ground state (16 atoms, 120 k-points, 480-point k-mesh for the field's response in a reduced basis, spin-polarised): 3.7 min on 32 vCPUs (AMD EPYC).", "phono3py and FourPhonon, phonon Boltzmann transport with three-phonon scattering and randomly sampled four-phonon processes, after a fit of force constants to given forces (8 atoms, 1,350 three-phonon q-points): 4.0 min on 16 vCPUs (AMD EPYC).", "Together these used 41 vCPU-hours."]}}